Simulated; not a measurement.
{"formula": "Y8PdGa2", "space_group": "C2/m", "property": "electric field gradients and quadrupole couplings", "method": {"name": "r²SCAN", "program": "our DFT code", "known_error": "In our tests on 74 crystals, 83 quadrupole couplings of various elements lay typically 10% from the measured ones, and within 25% four times in five, though small ones can be far off."}, "notes": ["The gradients are for atoms at rest. Vzz is the tensor's principal value of largest size. A coupling is the size of eQVzz/h, for the isotope's tabulated quadrupole moment Q (Stone, IAEA, INDC(NDS)-0833, 2021). A site's number counts its element's sites in the structure's order.", "The gradient at Pd is what is left of large parts that cancel. In our repeats of gradients over 0.3 × 10²¹ V/m² that passed our other checks, our DFT code's and VASP's sizes differed by over a quarter at 3 of 36 sites of Pd and 12 of 55 of Pt."], "caution": "Some of these results are doubtful; see the notes after them.", "structure": {"cell": {"a": 18.77, "b": 4.921, "c": 6.653, "beta": 102.94}, "sites": [["Y", "4i", 0.0901, 0, 0.4597], ["Y", "4i", 0.1567, 0, 0.9865], ["Y", "4i", 0.2896, 0, 0.67], ["Y", "4i", 0.4736, 0, 0.2167], ["Pd", "2a", 0, 0, 0], ["Ga", "4i", 0.3148, 0, 0.243]], "relaxed_in": "r²SCAN", "starting_structure": "a calculated one from the Alexandria database"}, "values": {"sites": {"Y1": {"Vzz_1e21_V_per_m2": -2.93, "asymmetry": 0.93}, "Y2": {"Vzz_1e21_V_per_m2": -6.77, "asymmetry": 0.23}, "Y3": {"Vzz_1e21_V_per_m2": -3.78, "asymmetry": 0.36}, "Y4": {"Vzz_1e21_V_per_m2": 1.71, "asymmetry": 0.63}, "Pd": {"Vzz_1e21_V_per_m2": 2.16, "asymmetry": 0.74, "isotope": "105Pd", "quadrupole_coupling_size_MHz": 34.5, "highest_NQR_line_MHz": 9.53}, "Ga": {"Vzz_1e21_V_per_m2": 3.29, "asymmetry": 0.11, "Vzz_axis": "at 44° to its shortest bond (to Y)", "isotope": "69Ga", "quadrupole_coupling_size_MHz": 13.6, "highest_NQR_line_MHz": 6.82}}}, "ground_state": {"method": "r²SCAN", "program": "our DFT code", "energy_above_hull_meV_per_atom": 82, "magnetic_order": "none"}, "notes_on_the_results": {"notes": ["By Löwdin's projections, Ga's p orbital along the axis of Vzz holds 0.89 electrons, and the two across it 0.94 each on average. These counts move charge from anions to cations, so they compare only between sites with like neighbours, and to about 0.03 electron. In our tests an imbalance of under 0.2 electron followed the gradient poorly.", "At Y1, Y2, Y3, Y4 and Pd, a coarser mesh of k-points may change the gradient by up to a quarter, or by 0.04 × 10²¹ V/m² where it is small.", "Where the asymmetry is near 1, Vzz's sign and axis say little."]}, "run_times": {"this_property": ["Our DFT code, r²SCAN single point with electric field gradients, 2 runs (11 atoms): 15 s (320 k-points) and 27 s (756 k-points) on 16 vCPUs (AMD EPYC).", "Our DFT code, r²SCAN single point (11 atoms, 320 k-points): 20 s on 16 vCPUs (AMD EPYC).", "Together these used 17 vCPU-minutes."]}}